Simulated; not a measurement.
{"formula": "Ba2InO3I", "space_group": "P4/nmm", "property": "spin–orbit splittings at the band edges", "method": {"name": "r²SCAN with spin–orbit coupling", "program": "dft", "known_error": "In our tests on 11 semiconductors with no atom heavier than tellurium, r²SCAN's split-off energies were typically 5% under the measured ones (in Carrier and Wei, arXiv:cond-mat/0403409), while its gaps are usually too narrow, and its spin splittings have had only one test against measurement (Sakano et al., arXiv:1205.3005)."}, "notes": ["The bands, and so the gap, were made self-consistent with spin–orbit coupling, with no atom moved.", "The crystal has an inversion, which with time reversal keeps every level twofold, so no band's spins are split.", "The remaining notes are on the crystal's structure and ground state.", "The gap of an oxide of Zn, Cd, In or tetravalent Sn in r²SCAN+rVV10 is often half the real one.", "With spin–orbit coupling a gap in r²SCAN+rVV10 is usually too narrow, so it needn't be nearer the real one than the gap without."], "structure": {"origin_choice": 2, "cell": {"a": 4.26, "c": 16.757}, "sites": [["Ba", "2c", 0.25, 0.25, 0.0845], ["Ba", "2c", 0.25, 0.25, 0.3116], ["In", "2c", 0.25, 0.25, 0.8096], ["O", "2c", 0.25, 0.25, 0.9338], ["O", "4f", 0.75, 0.25, 0.2104], ["I", "2c", 0.25, 0.25, 0.5869]], "relaxed_in": "r²SCAN+rVV10", "starting_structure": "a calculated one, made by putting other elements into a structure from the Materials Project or the Crystallography Open Database and relaxing it with the learned potential PET-OMat"}, "values": {"r²SCAN_gap_without_the_coupling_eV": 2.39, "r²SCAN_gap_with_the_coupling_eV": 2.07, "valence_top_at": "Z", "conduction_bottom_at": "Γ", "valence_spin_splitting_meV": 0, "valence_spin_splitting_coefficient_α_eV_Å": 0, "conduction_spin_splitting_meV": 0, "conduction_spin_splitting_coefficient_α_eV_Å": 0}, "ground_state": {"method": "r²SCAN+rVV10", "program": "dft", "energy_above_hull_meV_per_atom": 0, "magnetic_order": "none"}, "notes_on_the_results": {"notes": ["Without the coupling, neither edge is a threefold level that lies clear of the other bands, so no split-off energy is given."]}, "run_times": {"this_property": ["r²SCAN single point, 2 runs (14 atoms): 9 s (32 k-points) and 17 s (144 k-points) on 4 vCPUs (AMD EPYC).", "r²SCAN single point with band energies, 2 runs (14 atoms, 32 k-points): 11 s (bands at 6 k-points) and 17 s (bands at 42 k-points) on 4 vCPUs (AMD EPYC).", "r²SCAN+SOC single point with band energies (14 atoms, 32 k-points, with a search for the band edges over many further k-points): 10 s on 16 vCPUs (Intel Xeon).", "Together these used 6.3 vCPU-minutes."]}}